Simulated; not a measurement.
{"formula": "Ba2NdSbO6", "space_group": "Fm-3m", "property": "large polarons", "method": {"name": "r²SCAN, by Fröhlich's model and Feynman's solution of it, from the band masses, the Born charges and the vibrations at Γ", "program": "our DFT code", "known_error": "In our tests on six simple semiconductors and halides, the electrons' coupling lay within 20% of the value that follows from measurements in five (listed by Devreese, arXiv:cond-mat/0004497) and was half of it in CuCl (whose measured phonon we took from memory), and holes, edges of d or f bands and compounds of Pb, Bi or Po weren't tested; none of those tests used our PAW files with 4f in the core."}, "notes": ["Spin–orbit coupling is left out. Where an edge is made of the levels of Sb, other than s levels, it can change that carrier's mass severalfold, and the other values change with the mass.", "With 4f held in the core, the band edges are those of the other electrons, and the real crystal may have a 4f level between them.", "Masses are in electron masses, at the polar phonons' energy from each band edge, and α is the Fröhlich coupling. The model leaves out short-range forces, which can trap a carrier whatever its α.", "The remaining notes are on the crystal's structure and ground state.", "Nd is calculated as trivalent, with its 4f electrons held in the core, so their moment and levels are left out. Its PAW file is pslibrary's, regenerated with an added f projector that was set by agreement with VASP.", "The gap in r²SCAN is usually too narrow, but the 4f levels that are left out, above all Pr's and Tb's, can really lie inside a wide gap, and make the real one narrower still.", "The ground state's values with spin–orbit coupling are our DFT code's without it, plus the changes that VASP finds in r²SCAN, since our DFT code can't add it with our PAW files that hold 4f electrons in the core."], "caution": "Some of these results are doubtful; see the notes after them.", "structure": {"cell": {"a": 8.6}, "sites": [["Ba", "8c", 0.25, 0.25, 0.25], ["Nd", "4a", 0, 0, 0], ["Sb", "4b", 0.5, 0.5, 0.5], ["O", "24e", 0.2688, 0, 0]], "relaxed_in": "r²SCAN", "starting_structure": "a calculated one from the Materials Project"}, "values": {"electron_frohlich_coupling": null, "electron_polaron_binding_meV": null, "electron_polaron_mass_m_e": null, "hole_frohlich_coupling": null, "hole_polaron_binding_meV": null, "hole_polaron_mass_m_e": null, "mean_longitudinal_polar_phonon_meV": null}, "ground_state": {"method": "r²SCAN", "program": "our DFT code", "energy_above_hull_meV_per_atom": 5, "magnetic_order_without_4f_moments": "none"}, "notes_on_the_results": {"notes": ["A vibration at Γ is imaginary, at 96i cm⁻¹, so the crystal would distort. That vibration's kinetic energy is 100% O.", "ε∞ is 4.00. What follows is for the undistorted crystal, and leaves out any vibration that stays imaginary with the long wave's own field. By the others, 1/ε∞ − 1/ε₀, as a mean over directions, is 0.217. The longitudinal polar modes that screen most lie between 15 and 89 meV. One mean stands for them only roughly. Of all this, only ε∞ counts as a value.", "Electrons, at Γ: the conductivity mass is 0.39, and α uses ⟨√m⟩² = 0.39. Summed over the polar modes, α is 2.35, and with a mean phonon of 49 meV the length √(ħ/2mω) is 14.0 Å. The polaron is bound by 120 meV, and its mass is 0.62. None of these numbers for the electrons counts as a value, since the crystal would distort.", "Holes, at Γ: the conductivity mass is 2.2, and α uses ⟨√m⟩² = 2.3, over 3 bands. Summed over the polar modes, α is 5.70, and with a mean phonon of 49 meV the length √(ħ/2mω) is 5.8 Å. The polaron is bound by 312 meV, and its mass is 16. The bands' mixing, which is left out, would make the polaron heavier. By direction and band, the masses run from about 1.1 to 17 or more, so one mass stands for them only roughly. The polaron's binding and mass are unsure, since so strongly coupled a carrier may well trap itself and hop, which a large polaron's model doesn't describe. None of these numbers for the holes counts as a value, since the crystal would distort.", "The remaining notes are on the crystal's structure and ground state.", "The crystal lies 5 meV per atom above another structure of this formula, one from the Materials Project in space group R-3."]}, "run_times": {"this_property": ["Our DFT code, r²SCAN DFPT Γ-point phonons, permittivity and Born charges with their ground state (10 atoms, 4×4×4 k-mesh, 4×4×4 k-mesh for the field's response in a reduced basis, 8×8×8 k-mesh for the sum of the electric susceptibility): 5.6 min on 4 vCPUs (Intel Xeon).", "Our DFT code, r²SCAN single point with band energies, 3 runs (10 atoms, 4×4×4 k-mesh): from 8 s (bands at 9 k-points) to 11 s (bands at 49 k-points) on 4 vCPUs (Intel Xeon), summing to 27 s.", "Together these used 24 vCPU-minutes."]}}